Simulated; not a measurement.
{"material": "amorphous SiO₂/largely crystalline HfO₂ with an oxide layer of Ra", "family": "dipole layers between amorphous silica and largely crystalline hafnia", "design": {"dopant": "Ra", "codopant": null, "share": 50}, "added_cations_1e14_per_cm2": {"Ra": 7.26}, "method": "Learned potentials made this structure. NEP89 quenched the two films, and PET-MAD relaxed them, and then, with every mass set to 25 u, melted the middle of the stack at 5000 K, held it at 3200 K for 4.5 ps, cooled it to 1400 K in 9 ps and then to 100 K, and relaxed it. r²SCAN at 500 eV (PAW, Γ point, dipole correction) then relaxed it for up to 12 steps, towards 0.12 eV/Å. Atoms tagged 0 stayed where the potentials put them, and those tagged 2 moved as one body. The undoped stacks' and crystalline oxides' values were calculated beforehand in the DFT code, with the same PAW files. A threshold shift is the vacuum step of a blank, which is the same stack with a layer of HfO₂, less this stack's.", "check_against_measurements": "This method missed its check: for six elements, differences between mean shifts were 0.32 V off, where 0.25 was allowed and predicting no change gives 0.44. That supports a large change's direction, and not its size. The other quantities are unchecked. No measured shift was compared for Ra.", "limits": "There is no silicon channel, gate metal or fixed charge, and the layer was put at the interface by hand. The potentials have no explicit long-range electrostatics. PET-MAD's energies favour large dipoles more than r²SCAN's do, so it probably exaggerates differences between layers. The slab's free faces can set its gap. The melt's height is fixed by an assumed volume for each oxide, which the added thickness mostly repeats.", "note": "This is one small glass. Its step scatters from glass to glass by 0.6 to 1.2 V, depending on the layer, so only the mean of many is a prediction. A state's shares are as the DFT code divides it among the atoms, and another division would give other shares.", "zero_of_the_shifts": "The blank only adds HfO₂ to HfO₂, which should shift nothing, yet its vacuum step lies 0.26 ± 0.05 V from that of the stack with no layer, for an unknown cause. So the zero of these shifts is unsure by about that much, and those from the blank were mostly more negative than the measured ones.", "threshold_shift_of_all_cells_V": {"mean": -1.057, "standard_error": 0.083, "cells": 127, "mean_from_the_stack_with_no_layer": -0.793}, "r2SCAN": {"vacuum_step_hafnia_less_silica_eV": 0.471, "slab_gap_eV": 2.837, "highest_filled_state_shares": {"Si": 0.0, "O": 0.95, "Hf": 0.03, "Ra": 0.02}, "lowest_empty_state_shares": {"Si": 0.3, "O": 0.65, "Hf": 0.0, "Ra": 0.04}, "threshold_shift_V": -2.613, "largest_force_left_eV_per_angstrom": 0.091, "dopants": {"Ra": {"effective_coordination_number": 6.28, "oxygen_bond_angstrom": 2.822, "share_of_its_oxygens_on_Si": 0.28, "share_of_its_oxygens_on_Hf": 0.77}}, "Si_O_Si_bridges": 44, "oxygens_on_one_Si": 8, "O_O_bonds": 0}, "structure_from_the_learned_potentials": {"cell_angstrom": [10.5, 10.5, 30.0], "elements": "Si Si O O O Si O Si Si O O Si O O Si O O O O O O Si O O Si Si Si Si O O O Si O O O O Si O Si O O O O O Si O O O Si O O Si O Si O O Si O O O Si O Si O O O O O Si O Si O Hf O Hf O O O O O O O O O Hf Hf Hf Hf O O O O O O O Hf Hf Hf O O O O O Hf Hf O O O O Hf O Hf O O O Hf O Hf Hf O Hf O O Hf O O O O Hf Hf Hf O Hf O O O O O Hf O Hf O O O O Ra Ra Ra O O Ra Ra Ra Ra O O O Ra O O", "tags": "1101001110111000010010110100001001100010000000110111110001011111001110111111111111212121212221121122212222212222121221221212122121211121211112221111111111111111", "positions_angstrom": [[9.538, 6.06, 13.116], [5.705, 7.537, 9.514], [6.332, 1.3, 5.167], [0.666, 8.382, 11.606], [5.314, 8.679, 8.374], [4.929, 1.329, 6.02], [6.505, 5.517, 12.043], [7.343, 2.794, 9.82], [1.064, 9.495, 10.493], [9.841, 3.925, 6.894], [6.838, 6.956, 15.77], [7.271, 4.154, 12.551], [3.058, 2.073, 9.58], [1.359, 10.039, 5.413], [8.41, 9.022, 7.361], [3.289, 8.158, 5.594], [5.456, 6.79, 6.39], [7.693, 3.12, 11.355], [3.045, 9.826, 7.606], [9.927, 9.384, 6.932], [4.386, 10.433, 9.963], [8.284, 3.799, 7.356], [4.215, 7.067, 10.074], [3.014, 4.192, 10.444], [10.483, 0.13, 6.059], [0.617, 6.74, 11.42], [7.74, 1.018, 5.941], [6.879, 6.454, 7.085], [4.402, 2.863, 6.101], [0.426, 1.409, 6.929], [10.264, 10.355, 10.031], [3.821, 6.833, 6.373], [3.861, 0.31, 5.33], [7.915, 1.315, 9.471], [0.826, 6.011, 12.884], [8.003, 7.577, 6.756], [0.567, 2.962, 7.32], [3.082, 6.84, 7.851], [1.683, 3.115, 10.144], [7.867, 2.301, 6.928], [8.279, 9.181, 8.953], [9.19, 0.723, 5.188], [6.716, 6.516, 8.704], [3.444, 5.372, 5.746], [4.472, 10.071, 8.38], [1.948, 3.514, 6.746], [6.436, 3.327, 13.6], [5.662, 3.014, 9.714], [2.856, 9.693, 5.976], [4.632, 5.714, 14.921], [1.122, 2.875, 11.57], [2.739, 7.208, 9.374], [6.457, 7.908, 10.914], [8.566, 10.378, 10.067], [8.104, 3.951, 8.947], [0.556, 2.949, 8.938], [3.469, 4.04, 6.696], [2.006, 8.667, 9.471], [7.447, 10.14, 6.723], [4.709, 8.28, 15.927], [5.358, 7.129, 14.988], [7.363, 9.468, 16.189], [4.152, 3.503, 9.478], [9.574, 6.268, 11.372], [3.98, 4.497, 8.201], [5.157, 0.792, 7.554], [1.623, 6.319, 10.205], [8.122, 10.362, 11.588], [3.438, 0.884, 10.859], [7.414, 4.981, 6.66], [6.713, 7.122, 12.306], [8.156, 7.305, 13.058], [4.407, 6.604, 20.544], [2.052, 3.13, 15.772], [7.735, 7.006, 20.589], [6.404, 1.922, 15.95], [0.49, 0.633, 17.284], [4.661, 7.478, 18.757], [9.195, 9.946, 14.511], [1.964, 6.997, 16.774], [4.72, 2.678, 18.376], [9.324, 2.876, 21.096], [2.395, 9.522, 24.825], [5.504, 10.239, 18.114], [2.392, 2.838, 23.299], [0.466, 3.934, 20.415], [5.892, 8.087, 23.305], [7.533, 3.861, 20.441], [4.143, 6.684, 22.819], [5.945, 7.928, 21.229], [9.394, 9.518, 24.829], [7.642, 9.206, 23.012], [2.392, 1.462, 24.772], [9.422, 8.094, 21.186], [0.577, 8.247, 18.957], [4.145, 0.173, 24.396], [6.364, 1.619, 17.796], [0.259, 6.76, 17.431], [2.393, 6.713, 24.774], [0.643, 9.206, 23.009], [0.646, 6.685, 22.818], [5.857, 2.776, 21.105], [0.643, 3.956, 23.006], [5.893, 2.839, 23.299], [7.644, 0.172, 24.398], [2.391, 4.271, 24.826], [7.641, 6.686, 22.818], [2.579, 7.749, 21.081], [4.142, 1.435, 22.815], [7.643, 5.422, 24.398], [0.645, 1.434, 22.813], [9.393, 2.838, 23.299], [9.037, 5.382, 20.444], [5.894, 4.267, 24.828], [0.98, 5.667, 19.445], [4.143, 5.422, 24.4], [7.644, 1.434, 22.814], [6.166, 8.459, 17.514], [0.644, 5.422, 24.397], [9.394, 6.709, 24.772], [0.486, 2.825, 16.846], [4.143, 3.956, 23.011], [8.206, 0.666, 18.187], [9.393, 8.088, 23.303], [9.461, 2.069, 15.701], [4.146, 9.208, 23.008], [9.393, 1.458, 24.768], [9.742, 8.367, 16.635], [2.394, 8.089, 23.302], [9.204, 0.162, 16.518], [0.644, 0.173, 24.395], [9.653, 6.45, 14.722], [3.944, 2.776, 20.229], [6.339, 5.507, 20.43], [5.892, 9.516, 24.833], [2.131, 3.135, 21.181], [9.394, 4.269, 24.826], [10.302, 4.76, 17.014], [8.53, 8.144, 15.061], [3.737, 4.876, 19.952], [0.718, 7.236, 20.608], [5.894, 1.456, 24.766], [7.644, 3.956, 23.009], [5.89, 6.708, 24.774], [7.553, 7.885, 18.836], [10.075, 0.366, 20.122], [6.112, 0.615, 13.626], [3.553, 5.022, 17.303], [4.06, 1.59, 12.109], [2.029, 0.138, 11.164], [10.004, 1.375, 12.944], [7.77, 4.269, 15.931], [5.63, 10.449, 20.788], [2.731, 9.642, 17.725], [7.429, 3.249, 18.613], [3.434, 0.908, 19.971], [0.692, 2.804, 18.881], [3.127, 4.082, 13.476], [5.681, 7.704, 13.447], [8.731, 4.598, 13.197]]}, "structure_after_r2SCAN": {"cell_angstrom": [10.5, 10.5, 30.0], "elements": "Si Si O O O Si O Si Si O O Si O O Si O O O O O O Si O O Si Si Si Si O O O Si O O O O Si O Si O O O O O Si O O O Si O O Si O Si O O Si O O O Si O Si O O O O O Si O Si O Hf O Hf O O O O O O O O O Hf Hf Hf Hf O O O O O O O Hf Hf Hf O O O O O Hf Hf O O O O Hf O Hf O O O Hf O Hf Hf O Hf O O Hf O O O O Hf Hf Hf O Hf O O O O O Hf O Hf O O O O Ra Ra Ra O O Ra Ra Ra Ra O O O Ra O O", "tags": "1101001110111000010010110100001001100010000000110111110001011111001110111111111111212121212221121122212222212222121221221212122121211121211112221111111111111111", "positions_angstrom": [[9.49, 6.044, 13.081], [5.681, 7.523, 9.512], [6.332, 1.3, 5.167], [0.728, 8.33, 11.623], [5.314, 8.679, 8.374], [4.929, 1.329, 6.02], [6.453, 5.444, 11.98], [7.345, 2.782, 9.827], [1.065, 9.473, 10.528], [9.841, 3.925, 6.894], [6.737, 6.859, 15.642], [7.236, 4.114, 12.559], [3.05, 2.054, 9.563], [1.359, 10.039, 5.413], [8.41, 9.022, 7.361], [3.289, 8.158, 5.594], [5.456, 6.79, 6.39], [7.69, 3.092, 11.353], [3.045, 9.826, 7.606], [9.927, 9.384, 6.932], [4.375, 10.426, 9.946], [8.284, 3.799, 7.356], [4.187, 7.05, 10.055], [2.984, 4.167, 10.44], [10.483, 0.13, 6.059], [0.595, 6.699, 11.396], [7.74, 1.018, 5.941], [6.879, 6.454, 7.085], [4.402, 2.863, 6.101], [0.426, 1.409, 6.929], [10.259, 10.318, 10.06], [3.821, 6.833, 6.373], [3.861, 0.31, 5.33], [7.941, 1.316, 9.446], [0.794, 5.888, 12.799], [8.003, 7.577, 6.756], [0.567, 2.962, 7.32], [3.082, 6.84, 7.851], [1.667, 3.082, 10.161], [7.867, 2.301, 6.928], [8.279, 9.181, 8.953], [9.19, 0.723, 5.188], [6.716, 6.516, 8.704], [3.444, 5.372, 5.746], [4.472, 10.071, 8.38], [1.948, 3.514, 6.746], [6.429, 3.261, 13.598], [5.659, 3.018, 9.686], [2.856, 9.693, 5.976], [4.547, 5.595, 14.839], [1.088, 2.784, 11.562], [2.703, 7.203, 9.372], [6.427, 7.875, 10.9], [8.567, 10.374, 10.079], [8.104, 3.951, 8.947], [0.556, 2.949, 8.938], [3.469, 4.04, 6.696], [1.98, 8.664, 9.451], [7.447, 10.14, 6.723], [4.577, 8.148, 15.853], [5.246, 7.015, 14.907], [7.201, 9.34, 16.209], [4.135, 3.486, 9.487], [9.526, 6.329, 11.341], [3.98, 4.497, 8.201], [5.157, 0.792, 7.554], [1.571, 6.295, 10.138], [8.066, 10.345, 11.567], [3.43, 0.87, 10.857], [7.414, 4.981, 6.66], [6.624, 7.047, 12.284], [8.051, 7.24, 13.032], [4.162, 6.364, 20.449], [1.828, 3.027, 15.666], [7.468, 6.727, 20.49], [6.268, 1.714, 15.988], [0.355, 0.587, 17.195], [4.453, 7.232, 18.668], [8.933, 9.951, 14.473], [1.78, 6.857, 16.763], [4.47, 2.448, 18.313], [9.104, 2.631, 21.042], [2.126, 9.229, 24.754], [5.349, 10.014, 18.152], [2.124, 2.545, 23.228], [0.169, 3.835, 20.406], [5.623, 7.794, 23.234], [7.269, 3.585, 20.426], [3.874, 6.39, 22.748], [5.709, 7.672, 21.145], [9.125, 9.225, 24.758], [7.373, 8.912, 22.941], [2.123, 1.169, 24.7], [9.128, 7.826, 21.114], [0.432, 8.198, 18.91], [3.876, -0.12, 24.325], [6.183, 1.41, 17.824], [0.063, 6.658, 17.376], [2.124, 6.419, 24.703], [0.374, 8.912, 22.938], [0.377, 6.391, 22.747], [5.565, 2.494, 21.028], [0.374, 3.662, 22.935], [5.624, 2.546, 23.228], [7.375, -0.122, 24.326], [2.122, 3.977, 24.754], [7.372, 6.392, 22.747], [2.364, 7.523, 21.042], [3.873, 1.141, 22.744], [7.374, 5.129, 24.327], [0.376, 1.14, 22.742], [9.124, 2.545, 23.228], [8.725, 5.09, 20.42], [5.625, 3.974, 24.757], [0.599, 5.585, 19.386], [3.874, 5.129, 24.329], [7.375, 1.141, 22.743], [5.982, 8.269, 17.466], [0.375, 5.128, 24.326], [9.125, 6.416, 24.701], [0.293, 2.751, 16.786], [3.874, 3.663, 22.94], [8.07, 0.551, 18.21], [9.124, 7.795, 23.232], [9.252, 2.018, 15.691], [3.877, 8.915, 22.937], [9.124, 1.165, 24.696], [9.624, 8.339, 16.584], [2.125, 7.795, 23.231], [9.03, 0.103, 16.545], [0.375, -0.12, 24.324], [9.671, 6.513, 14.64], [3.649, 2.567, 20.126], [6.055, 5.23, 20.413], [5.624, 9.223, 24.762], [1.842, 2.935, 21.127], [9.125, 3.975, 24.755], [10.095, 4.694, 16.914], [8.408, 8.111, 15.033], [3.419, 4.667, 19.848], [0.479, 7.156, 20.52], [5.625, 1.163, 24.695], [7.375, 3.663, 22.938], [5.621, 6.414, 24.703], [7.351, 7.415, 18.65], [10.497, 0.351, 20.048], [6.117, 0.485, 13.709], [3.4, 4.854, 17.194], [4.076, 1.588, 12.076], [2.044, 0.103, 11.174], [9.802, 1.461, 13.021], [7.528, 4.2, 16.008], [5.297, 10.201, 20.8], [2.565, 9.411, 17.555], [7.172, 3.096, 18.573], [2.984, 0.737, 19.878], [0.471, 2.811, 18.823], [2.999, 3.975, 13.432], [5.541, 7.628, 13.369], [8.695, 4.583, 13.179]]}, "run_times": ["melt and quench of 2 cells with the learned potential PET-MAD, 64 runs (160 atoms): 1,939 to 7,159 s each on 4 vCPUs (AMD EPYC, Intel Xeon).", "r²SCAN relaxation, 127 runs (160 atoms): 325 to 2,593 s each on 16 vCPUs (AMD EPYC, Intel Xeon).", "HSE06 single point, 4 runs (160 atoms): 514 to 801 s each on 16 vCPUs (AMD EPYC, Intel Xeon)."]}